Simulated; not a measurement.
{"formula": "Zr3Si", "space_group": "P4_2/n", "property": "electric field gradients and quadrupole couplings", "method": {"name": "r²SCAN", "program": "dft", "known_error": "In our tests on 74 crystals, 83 quadrupole couplings of various elements lay typically 10% from the measured ones, and within 25% four times in five, though small ones can be far off."}, "notes": ["The gradients are for atoms at rest. Vzz is the tensor's principal value of largest size. A coupling is the size of eQVzz/h, for the isotope's tabulated quadrupole moment Q (Stone, IAEA, INDC(NDS)-0833, 2021). A site's number counts its element's sites in the structure's order."], "caution": "Some of these results are doubtful; see the notes after them.", "structure": {"origin_choice": 2, "cell": {"a": 11.025, "c": 5.443}, "sites": [["Zr", "8g", 0.0338, 0.5706, 0.2404], ["Zr", "8g", 0.1121, 0.2224, 0.0275], ["Zr", "8g", 0.1417, 0.6678, 0.7179], ["Si", "8g", 0.0448, 0.2078, 0.5374]], "relaxed_in": "r²SCAN", "starting_structure": "a calculated one from the Materials Project"}, "values": {"sites": {"Zr1": {"Vzz_1e21_V_per_m2": -6.31, "asymmetry": 0.99, "isotope": "91Zr", "quadrupole_coupling_size_MHz": 26.8, "highest_NQR_line_MHz": 7.11}, "Zr2": {"Vzz_1e21_V_per_m2": -5.91, "asymmetry": 0.46, "Vzz_axis": "at 25° to its shortest bond (to Si)", "isotope": "91Zr", "quadrupole_coupling_size_MHz": 25.2, "highest_NQR_line_MHz": 7.27}, "Zr3": {"Vzz_1e21_V_per_m2": 8.35, "asymmetry": 0.77, "Vzz_axis": "at 82° to its shortest bond (to Si)", "isotope": "91Zr", "quadrupole_coupling_size_MHz": 35.6, "highest_NQR_line_MHz": 9.77}, "Si": {"Vzz_1e21_V_per_m2": 0.8, "asymmetry": 0.74}}}, "ground_state": {"method": "r²SCAN", "program": "dft", "energy_above_hull_meV_per_atom": 24, "magnetic_order": "none"}, "notes_on_the_results": {"notes": ["At Si, a coarser mesh of k-points may change the gradient by up to a quarter, or by 0.04 × 10²¹ V/m² where it is small.", "Where the asymmetry is near 1, Vzz's sign and axis say little."]}, "run_times": {"this_property": ["r²SCAN single point with electric field gradients, 2 runs (32 atoms): 13 s (80 k-points) and 20 s (160 k-points) on 16 vCPUs (AMD EPYC)."]}}